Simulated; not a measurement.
{"formula": "BaSnTe2", "space_group": "P2_1/c", "property": "band gap under pressure", "method": {"name": "r²SCAN+rVV10, from cells of slightly less and more volume with the shape and atoms relaxed, at 0 K", "program": "dft", "known_error": "In our tests of r²SCAN on nine mostly stiff crystals without moments, the gap's dE/d ln V was on average 1.0 eV from the measured one and its dE/dP 7 meV per GPa, though a soft crystal's error per GPa can be many times that."}, "notes": ["The slopes leave out spin–orbit coupling, which can change them.", "The remaining notes are on the crystal's structure and ground state.", "The gap in r²SCAN+rVV10 is typically 20 to 30% too narrow, by our tests."], "caution": "The crystal's structure or ground state is in some doubt; see the notes after the results.", "values": {"gap_slope_with_pressure_meV_per_GPa": -207, "gap_slope_with_log_volume_eV": 3.35, "least_direct_gap_slope_with_log_volume_eV": 2.29, "hydrostatic_bulk_modulus_GPa": 16.2}, "structure": {"cell": {"a": 6.802, "b": 12.942, "c": 6.847, "beta": 98.03}, "sites": [["Ba", "4e", 0.1082, 0.1045, 0.2879], ["Sn", "4e", 0.5773, 0.135, 0.8346], ["Te", "4e", 0.1495, 0.1306, 0.7961], ["Te", "4e", 0.3848, 0.6433, 0.0989]], "relaxed_in": "r²SCAN+rVV10", "starting_structure": "a guess, made by putting other elements into another crystal's structure, and relaxing or resizing it with learned potentials"}, "ground_state": {"method": "r²SCAN+rVV10", "program": "dft", "energy_above_hull_meV_per_atom": 24, "band_gap_eV": 1.61, "band_gap_with_spin_orbit_eV": 1.53, "magnetic_order": "none"}, "notes_on_the_results": {"notes": ["With 2% less and more volume (steps of 0.02 in ln V), and the shape and atoms relaxed, the pressure changes by +0.36 and −0.28 GPa, which is a bulk modulus of 16.2 GPa. Each 1% of volume changes a by 0.19%, b by 0.34% and c by 0.33%, and the angles too.", "The r²SCAN+rVV10 gap changes by −70 meV when squeezed and by +64 meV when stretched, so dE/d ln V is 3.35 eV and dE/dP is −206.8 meV per GPa.", "The least direct gap changes by −48 meV when squeezed and by +44 meV when stretched, so its dE/d ln V is 2.29 eV and its dE/dP is −141.4 meV per GPa.", "The remaining notes are on the crystal's structure and ground state.", "The crystal's relaxation moved far from the starting structure."]}, "run_times": {"this_property": ["r²SCAN+rVV10 relaxation in a fixed cell, 9 runs (16 atoms, 72 k-points): from 21 s (4 steps) to 59 s (6 steps) on 16 vCPUs (AMD EPYC), summing to 6.4 min.", "r²SCAN+rVV10 single point with band energies, 3 runs (16 atoms): from 8 s to 12 s (both of those: 16 k-points, bands at 32 k-points) on 16 vCPUs (AMD EPYC), summing to 32 s.", "Together these used 1.9 vCPU-hours."]}}